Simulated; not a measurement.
{"formula": "SrZr4(PO4)6", "space_group": "R-3", "property": "point defect", "of": {"defect": "Nb on Zr's site", "site": ["Zr", "6c", 0, 0, 0.3559]}, "method": {"name": "r²SCAN supercell at one k-point, searched from several starting structures in PBEsol, relaxed in VASP, given its energies by single points in our DFT code, corrected for its size, and set against HSE06's band edges", "program": "VASP 6.6.1 for the supercells' structures, with our DFT code for their energies, our DFT code for the band edges and the permittivity, and pydefect 0.10.1 for the correction", "known_error": "Twenty donors' levels were 0.15 eV from measured ones on average, but the seven deeper than 0.1 eV were 0.4 off and the worst 1.4; formation energies were 0.5 eV off for Schottky and Frenkel pairs, nearly all in halides, and a like calculation of neutral oxygen vacancies was 0.8 eV off. All those tests but the oxygen vacancies' had VASP's energies for the supercells, and not our DFT code's. The cells weren't relaxed again in our DFT code, which would usually change the energies only slightly. A capture's relaxation and emission peak are more sensitive to that."}, "notes": ["The remaining notes are on the crystal's structure and ground state.", "The gap in r²SCAN is typically 20 to 30% too narrow, by our tests."], "caution": "Some of these results are doubtful; see the notes after them.", "structure": {"cell": {"a": 8.738, "c": 23.458}, "sites": [["Sr", "3a", 0, 0, 0], ["Zr", "6c", 0, 0, 0.1496], ["Zr", "6c", 0, 0, 0.3559], ["P", "18f", 0.0083, 0.2907, 0.7476], ["O", "18f", 0.0025, 0.1822, 0.0881], ["O", "18f", 0.0035, 0.8086, 0.1972], ["O", "18f", 0.0568, 0.2201, 0.4029], ["O", "18f", 0.0652, 0.2187, 0.6975]], "relaxed_in": "r²SCAN", "starting_structure": "a calculated one from the Materials Project"}, "values": {"host_band_gap_eV": 6.41, "stable_charges": [1, 0, -1, -2], "transition_levels": [{"charges": "+1/0", "above_valence_band_eV": 4.22, "below_conduction_band_eV": 2.19}, {"charges": "0/-1", "above_valence_band_eV": 5.26, "below_conduction_band_eV": 1.15}, {"charges": "-1/-2", "above_valence_band_eV": 6.2, "below_conduction_band_eV": 0.21}], "formation_energy_with_fermi_level_at_valence_band_top_eV": {"+1": -3.64, "0": 0.59, "-1": 5.85, "-2": 12.05}, "formation_energy_with_fermi_level_in_mid_gap_eV": -0.43, "growth_for_these_energies": {"favours_the_defect": "most", "chemical_potentials_from_elements_at_0_K_eV": {"Nb": -2.06, "Zr": -5.1}, "in_equilibrium_with": ["solid NbP from the Materials Project", "solid NbO(PO₄) from the Materials Project", "solid Sr₂P₂O₇ from the Materials Project", "solid ZrNb(PO₄)₃ from the Materials Project"]}, "unpaired_electrons": {"+1": 0, "0": 1, "-1": 2, "-2": 3}, "capture_of_a_carrier": {"charge_before": 0, "captures": "hole", "zero_phonon_line_eV": 4.22, "relaxation_energy_eV": null, "mean_phonon_energy_meV": null, "huang_rhys_factor": null, "classical_barrier_to_nonradiative_capture_eV": null, "emission_peak_if_radiative_eV": null, "emission_width_at_300_K_eV": null}}, "ground_state": {"method": "r²SCAN", "program": "our DFT code", "energy_above_hull_meV_per_atom": 0, "magnetic_order": "none"}, "notes_on_the_results": {"notes": ["Charges from +1 to −3 were calculated, in a supercell of 105 atoms whose images lie 9.3 Å apart. There, at one mean-value k-point, away from Γ, VASP relaxed 23 defect structures with PBEsol, and then, with r²SCAN, the best at each charge that the defect held. A relaxation stops, often at its first step in the second functional, once it is predicted to gain under 4 meV more in the first or 8 meV in the second, and that gain is counted. One that runs out of steps may have up to 50 meV left. The size correction (after Kumagai and Oba) uses a static permittivity of 8.9 to 11.9 by axis. Of two sites it is on the one that is lowest at a charge of +1, by 0.26 eV in PBEsol. Its other charges were started only there, and on another site its levels may differ.", "Aligned by the mean electrostatic potential, HSE06's valence-band top lies 0.81 eV below r²SCAN's, and its conduction-band bottom 0.39 eV above r²SCAN's, whose gap is 5.21 eV with the supercell's settings. Unless it is said below, a deep level stays put while those edges move, so its depth changes by that edge's shift.", "The formation energies and levels are from single points in our DFT code with r²SCAN, at the same k-point, on the structures that VASP relaxed: the perfect cell's and the defect's at charges of +1, 0, −1, −2 and −3. The elements' energies are our DFT code's too, as the chemical potentials are. The structures, the spins, the orbitals that decide which states count and the relaxation that follows a capture are VASP's. So are r²SCAN's own gap and band edges above, and the energy by which the perfect crystal traps a carrier, which therefore compares only roughly with the energies here.", "At a charge of +1, it has 6 O at 1.97 to 2.02 Å, where Zr had 6 O at 2.05 to 2.11 Å. At a charge of 0, with one unpaired electron and 90% of the atoms' spin on one Nb, it has 6 O at 1.99 to 2.11 Å, where Zr had 6 O at 2.05 to 2.11 Å. At a charge of −1, with two unpaired electrons and 95% of the atoms' spin on one Nb, it has 6 O at 2.12 to 2.21 Å, where Zr had 6 O at 2.05 to 2.11 Å. At a charge of −2, with three unpaired electrons and 91% of the atoms' spin on one Nb, it has 6 O at 2.19 to 2.33 Å, where Zr had 6 O at 2.05 to 2.11 Å.", "At a charge of 0 the defect can capture a hole from the valence-band top, which frees 4.22 eV. The energy that the atoms then give to phonons is too sensitive to the small forces that were left on the initial structure, so it isn't given, and nor is what follows from it. Any error in HSE06's gap passes into these energies. Transitions within Nb's own d or f shells weren't calculated. The hole is taken from its band's edge, though by this method it first traps itself in this crystal, by 1.06 eV, which would lower the zero-phonon line by as much.", "Where Nb has a partly filled d or f shell, its levels are less sure, since r²SCAN misplaces such a shell. That near the conduction-band bottom, and at so high a charge, (−1/−2) may not lie in the gap at all, given the error of the correction for the cell's size.", "These numbers aren't settled, and are only for information. With the Fermi level at the valence-band top, the formation energy came out at 20.49 eV at a charge of −3.", "O₂ is taken as no richer than at 1000 K and 1 bar, and all else is at 0 K. With the Fermi level less than 3.64 eV above the valence-band top, or less than 0.56 eV below the conduction-band bottom, its energy is below zero, so it would form until it had pushed the Fermi level back.", "The level (−1/−2) lies inside r²SCAN's own conduction band, and would leave the gap if it moved with that edge to HSE06's. By this method, the last electron at a charge of −2 is bound hardly more deeply, if at all, than one that traps itself in the perfect crystal, which gains 0.99 eV with its self-interaction avoided. So it may belong or pass to the host, and that charge may not be stable. Each charge's spin was chosen at a k-point that splits degenerate levels, and in PBEsol unless another came close there, so a higher one may be the true one. Only the nearest neighbours are listed, so longer bonds may be left out. HSE06 often makes so wide a gap too narrow, by a few tenths of an eV or, in the widest, by over 2 eV, so levels may lie further from one edge or both than is given, and one just inside the true gap may be missed. The edges' error also passes into the formation energies of charged states, and of those with a shallow or localised carrier."]}, "run_times": {"this_property": ["Our DFT code, r²SCAN single point (35 atoms, 25 k-points): 13 s on 4 vCPUs (AMD EPYC).", "Our DFT code, HSE06 single point with band energies (35 atoms, 16 k-points, bands at 1 k-point): 96 s on 16 vCPUs (AMD EPYC).", "Our DFT code, r²SCAN single point with band energies (35 atoms, 50 k-points, bands at 4 k-points): 13 s on 16 vCPUs (AMD EPYC).", "Our DFT code, r²SCAN DFPT Γ-point phonons, permittivity and Born charges with their ground state (35 atoms, 25 k-points, further k-points of its own for the field's response): 83 s on 16 vCPUs (AMD EPYC).", "pydefect, finite-size charge corrections, 27 runs: 2 to 4 s each on 4 vCPUs, summing to 77 s.", "Our DFT code, r²SCAN single point, 6 runs (105 atoms, 1 k-point): from 34 s to 5.5 min (spin-polarised, charged cell) on 4 vCPUs (Intel Xeon), summing to 13 min.", "Its runs, timed or not, include those on the perfect crystal, and any on an element, but not those behind its hull of competing phases."]}}